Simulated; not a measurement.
{"formula": "NaCO2Cl", "space_group": "C2/m", "property": "band gap", "method": {"name": "HSE06, without phonons or spin–orbit coupling, but for the values that name the coupling", "program": "dft"}, "notes": ["Coordinates of k are in the reciprocal axes of the conventional cell."], "values": {"band_gap_eV": 6.05, "gap_type": "indirect", "valence_top_at": "zone-boundary point k = (0.5, 0.5, 0)", "conduction_bottom_at": "Γ", "least_direct_gap_eV": 6.09, "least_direct_gap_at": "Γ", "band_gap_with_spin_orbit_eV": 6.04}, "structure": {"cell": {"a": 5.437, "b": 5.514, "c": 6.716, "beta": 113.91}, "sites": [["Na", "2a", 0, 0, 0], ["C", "2c", 0, 0, 0.5], ["O", "4i", 0.1358, 0, 0.4041], ["Cl", "2b", 0, 0.5, 0]], "relaxed_in": "r²SCAN", "starting_structure": "a calculated one from the Alexandria database"}, "ground_state": {"method": "r²SCAN", "program": "dft", "energy_above_hull_meV_per_atom": 39, "band_gap_eV": 5.27, "magnetic_order": "none"}, "notes_on_the_results": {"notes": ["The gap with spin–orbit coupling is HSE06's, less the 0.01 eV that the coupling takes from the gap in r²SCAN on this structure."], "on_the_method": {"known_error": "In our tests on 19 crystals other than halides to which it gave over 6 eV, HSE06 missed the measured gap, mostly an edge of absorption, by 0.65 eV on average, and was usually too narrow."}}, "run_times": {"this_property": ["HSE06 single point with band energies (5 atoms, 60 k-points, bands at 3 k-points): 6 s on 16 vCPUs (Intel Xeon).", "r²SCAN+SOC single point with band energies (5 atoms, 96 k-points, with a search for the band edges over many further k-points): 9 s on 16 vCPUs (Intel Xeon).", "Together these used 4.0 vCPU-minutes.", "Of these, the runs added for a study of the band edges with spin–orbit coupling (methods run: r²SCAN+SOC) used 2.4 vCPU-minutes.", "A calculation may also rest on runs that weren't added for it."]}}